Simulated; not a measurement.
{"formula": "LuHCl", "space_group": "R-3m", "property": "optical response and colour of a metal", "method": {"name": "r²SCAN+rVV10", "program": "dft", "known_error": "In our tests on 21 metals, its reflectance near 633 nm missed the measured one by 4 percentage points in the median, but by 19 to 28 in copper, TiN and AuAl₂, and in an earlier test by 38 in VN."}, "notes": ["The spectrum is that of independent particles, without local fields or spin–orbit coupling. The free electrons' damping isn't calculated, but taken as 0.1 eV. The transitions between bands are smeared by 0.1 eV, and their lifetimes, which would smooth peaks and dips, are left out.", "A reflectance is a flat surface's at normal incidence, and the colour is that of its mirror reflection in daylight. They and ε are means over polarisations. The film is free-standing and has that mean ε, and the sunlight is AM1.5G. The sphere is far smaller than the wavelength, and a value for a range is a mean over photon energy. The dip is the lowest clear local minimum from 390 to 750 nm, and its place is only rough.", "Local fields would change ε most for light polarised perpendicular to its layers.", "The lowest plasmon is taken as the first energy at which ε₁ rises through zero with an ε₂ under 2, or under 5 if that zero is sharp. The strongest peak of energy loss can lie far higher."], "values": {"unscreened_plasma_energy_of_free_electrons_eV": 1.64, "least_unscreened_plasma_energy_over_polarisations_eV": 0.42, "polarisation_of_plasmon_and_onset": "across c", "lowest_plasmon_eV": 3.99, "interband_onset_eV": 0.43, "width_of_clear_window_above_plasmon_eV": 1.77, "reflectance_percent": {"450 nm": 29, "550 nm": 28, "633 nm": 25, "650 nm": 25}, "permittivity_at_633_nm": {"ε1": 7.1, "ε2": 4.0}, "dip_in_reflectance": {"wavelength_nm": 740, "reflectance_percent": 24}, "interband_ε2": {"0.5 eV": 2.2, "0.75 eV": 5.9, "1 eV": 4.7, "1.25 eV": 4.1, "1.5 eV": 3.7, "2 eV": 4.1, "3 eV": 6.7, "5 eV": 0.66}, "colour_CIELAB": {"L*": 60, "a*": -5, "b*": -2, "C*": 5}, "sunlight_absorbed_by_an_opaque_piece_percent": 72, "daylight_through_a_10_nm_film_percent": 54, "width_of_hyperbolic_range_eV": 0.3, "absorption_of_a_small_sphere_in_water_um2_per_um3": {"400 to 700 nm": 14, "700 to 1350 nm": 6.1}, "mean_interband_ε2_from_800_to_2500_nm": 4.6}, "structure": {"cell": {"a": 3.61, "c": 26.827}, "sites": [["Lu", "6c", 0, 0, 0.1182], ["H", "6c", 0, 0, 0.1969], ["Cl", "6c", 0, 0, 0.3891]], "relaxed_in": "r²SCAN+rVV10", "starting_structure": "a calculated one from the Materials Project"}, "ground_state": {"method": "r²SCAN+rVV10", "program": "dft", "energy_above_hull_meV_per_atom": 0, "magnetic_order": "none"}, "notes_on_the_results": {"notes": ["The free electrons' plasma energy is 1.64 eV (2.0 across c and 0.4 along c). The plasmon is given for light polarised across c, where the crystal conducts best. That polarisation's ε₁ first rises through zero at 0.48 eV, but with an ε₂ of 5.7 that is too damped to count as a plasmon. The lowest zero that is sharp, or has little loss, is the plasmon at 3.99 eV. By axis, the lowest plasmons are: 3.99 eV (a zero at 0.48 eV is too damped) across c and none under 8 eV (a zero at 0.12 eV is too damped) along c.", "Up to 8 eV, the mean ε₂ of the transitions between bands has 5 peaks, of which the lowest in energy and the most prominent are 5.9 at 0.8 eV, 8.1 at 2.5 eV, 8.5 at 3.3 eV and 5.2 at 7.1 eV. For light polarised across c, the ε₂ of the transitions between bands first reaches 1 at 0.43 eV. It stays under 1 from the plasmon up to 5.76 eV, which is a clear window of 1.77 eV.", "At 633 nm, depending on the polarisation, it reflects 23% across c and 30% along c, a contrast of 7 points.", "Between 0.5 and 5 eV, a small sphere of it in water absorbs with its most prominent peak at 3.76 eV, where its cross-section for each volume is 132 μm² per μm³ and ε is −2.6 + 1.6i for the polarisation that absorbs most. The sphere's plasmon needs ε₁ near −3.5 and a small ε₂.", "From 3.64 eV to 3.94 eV the crystal is hyperbolic: ε₁ is negative for one polarisation and positive for another, and in both larger in size than ε₂. The loss matters least at 3.93 eV, where ε is −0.54 + 0.40i across c and 2.8 + 2.2i along c. Its lower end is set by the positive ε₁, and just beyond it ε is 2.2 + 2.2i along c. Its upper end is set by the negative ε₁, and just beyond it ε is −0.33 + 0.37i across c."]}, "run_times": {"this_property": ["r²SCAN+rVV10 single point with independent-particle optics (6 atoms, 722 k-points, 41 empty bands): 44 min on 4 vCPUs (Intel Xeon)."]}}